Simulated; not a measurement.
{"series": "A molecule breaks one of a surface atom's bonds (the etchant: H₂O; the proton's relay: none; the surface: β-Si₃N₄(0001) with 6.0 NH₂ and 6.0 NH per nm²; the site: 1; the atom's end groups at first: F; the reacting element: Sn; the kind of bond: one to the solid; the earlier steps' gas: HF)", "what_changes": "the number of earlier steps on that atom", "about": "These values are gathered from the members' own records, and the series may have further members that aren't given here. A pair of members is compared in the methods that have both. The methods disagree on it if two put it in opposite orders, each by more than any stated margin, and it's otherwise too close to tell if one is within that margin. Signs are counted likewise. A percentage is null where the mean size is within the margin. Agreement between methods doesn't show that they're right.", "quantities": [{"quantity": "the barrier from the lowest earlier minimum on the surface to the saddle, in eV"}, {"quantity": "the largest rise on the whole way from the reactants to the products, any desorption included, in eV", "methods_and_checks": [{"for": ["0, (*N)₂(*NH)SnF, bond to *NH (a back bond)", "2, (*N)SnF₃, bond to *N (a back bond)"], "about": "Plane-wave PAW DFT on slabs in VASP 6.6.1, with no zero-point terms. A learned potential proposed the structures, r²SCAN+rVV10 converged them, and any other method is a single point on those. Where 17 saddles from the same search were set against experiments, mostly for small molecules on silicon and metals, r²SCAN+rVV10's energy from the gas was off by 0.38 eV on average (70% of their mean size), and too low in 16. Against seven measured activation energies of eliminations from silanes, halodisilanes and germanes in the gas, r²SCAN+rVV10 with zero-point terms was off by 0.18 eV on average (8%), and missed our mark on the changes between like reactions (0.28 eV off, or about 100% of their mean size). On those molecules ωB97M-V (7%) and CCSD(T) (5%) met our marks. The highest step of one atom's removal didn't predict the measured activation energies of eight whole etches of Si and SiO₂, and missed our mark. Three of those, all by halogens or their atoms, had a stage for which no path to a stable product was found, and the other five were off by 0.8 eV on average (about 80%). These checks, and any counts of repeated searches, are from calculations in our DFT code, another code. The quickest 26 of 28 steps that were searched afresh in both codes had the same sort of outcome, though in one a search found only a part of the path. Their r²SCAN+rVV10 barriers and other energies differed by a mean 0.018 eV (under 2%), and by at most 0.05 eV but for two reaction energies (0.13 and 0.28 eV), whose searches probably found different products. The other 2 weren't compared. RPBE has no dispersion term, so can put a state that dispersion binds, as it does a large adsorbed molecule, far too high. The methods' agreement is therefore also counted without it. A value “on a cluster” is a hybrid's on the slab, corrected to the named method on a cluster that is cut from it, and so isn't independent of that hybrid's."}, {"for": ["1, (*N)₂SnF₂, bond to *N (a back bond)"], "about": "Plane-wave PAW DFT on slabs in VASP 6.6.1, with no zero-point terms. A learned potential proposed the structures, r²SCAN+rVV10 converged them, and any other method is a single point on those. Where 17 saddles from the same search were set against experiments, mostly for small molecules on silicon and metals, r²SCAN+rVV10's energy from the gas was off by 0.38 eV on average (70% of their mean size), and too low in 16. Against seven measured activation energies of eliminations from silanes, halodisilanes and germanes in the gas, r²SCAN+rVV10 with zero-point terms was off by 0.18 eV on average (8%), and missed our mark on the changes between like reactions (0.28 eV off, or about 100% of their mean size). On those molecules ωB97M-V (7%) and CCSD(T) (5%) met our marks. The highest step of one atom's removal didn't predict the measured activation energies of eight whole etches of Si and SiO₂, and missed our mark. Three of those, all by halogens or their atoms, had a stage for which no path to a stable product was found, and the other five were off by 0.8 eV on average (about 80%). These checks, and any counts of repeated searches, are from calculations in our DFT code, another code. The quickest 26 of 28 steps that were searched afresh in both codes had the same sort of outcome, though in one a search found only a part of the path. Their r²SCAN+rVV10 barriers and other energies differed by a mean 0.018 eV (under 2%), and by at most 0.05 eV but for two reaction energies (0.13 and 0.28 eV), whose searches probably found different products. The other 2 weren't compared. RPBE has no dispersion term, so can put a state that dispersion binds, as it does a large adsorbed molecule, far too high. The methods' agreement is therefore also counted without it."}]}, {"quantity": "the saddle's energy from the gas, in eV"}, {"quantity": "the adsorption energy, in eV"}, {"quantity": "the reaction energy, in eV", "methods_and_checks": [{"for": ["0, (*N)₂(*NH)SnF, bond to *NH (a back bond)", "2, (*N)SnF₃, bond to *N (a back bond)"], "about": "Plane-wave PAW DFT on slabs in VASP 6.6.1, with no zero-point terms. A learned potential proposed the structures, r²SCAN+rVV10 converged them, and any other method is a single point on those. Where 17 saddles from the same search were set against experiments, mostly for small molecules on silicon and metals, r²SCAN+rVV10's energy from the gas was off by 0.38 eV on average (70% of their mean size), and too low in 16. Against seven measured activation energies of eliminations from silanes, halodisilanes and germanes in the gas, r²SCAN+rVV10 with zero-point terms was off by 0.18 eV on average (8%), and missed our mark on the changes between like reactions (0.28 eV off, or about 100% of their mean size). On those molecules ωB97M-V (7%) and CCSD(T) (5%) met our marks. The highest step of one atom's removal didn't predict the measured activation energies of eight whole etches of Si and SiO₂, and missed our mark. Three of those, all by halogens or their atoms, had a stage for which no path to a stable product was found, and the other five were off by 0.8 eV on average (about 80%). These checks, and any counts of repeated searches, are from calculations in our DFT code, another code. The quickest 26 of 28 steps that were searched afresh in both codes had the same sort of outcome, though in one a search found only a part of the path. Their r²SCAN+rVV10 barriers and other energies differed by a mean 0.018 eV (under 2%), and by at most 0.05 eV but for two reaction energies (0.13 and 0.28 eV), whose searches probably found different products. The other 2 weren't compared. RPBE has no dispersion term, so can put a state that dispersion binds, as it does a large adsorbed molecule, far too high. The methods' agreement is therefore also counted without it. A value “on a cluster” is a hybrid's on the slab, corrected to the named method on a cluster that is cut from it, and so isn't independent of that hybrid's."}, {"for": ["1, (*N)₂SnF₂, bond to *N (a back bond)"], "about": "Plane-wave PAW DFT on slabs in VASP 6.6.1, with no zero-point terms. A learned potential proposed the structures, r²SCAN+rVV10 converged them, and any other method is a single point on those. Where 17 saddles from the same search were set against experiments, mostly for small molecules on silicon and metals, r²SCAN+rVV10's energy from the gas was off by 0.38 eV on average (70% of their mean size), and too low in 16. Against seven measured activation energies of eliminations from silanes, halodisilanes and germanes in the gas, r²SCAN+rVV10 with zero-point terms was off by 0.18 eV on average (8%), and missed our mark on the changes between like reactions (0.28 eV off, or about 100% of their mean size). On those molecules ωB97M-V (7%) and CCSD(T) (5%) met our marks. The highest step of one atom's removal didn't predict the measured activation energies of eight whole etches of Si and SiO₂, and missed our mark. Three of those, all by halogens or their atoms, had a stage for which no path to a stable product was found, and the other five were off by 0.8 eV on average (about 80%). These checks, and any counts of repeated searches, are from calculations in our DFT code, another code. The quickest 26 of 28 steps that were searched afresh in both codes had the same sort of outcome, though in one a search found only a part of the path. Their r²SCAN+rVV10 barriers and other energies differed by a mean 0.018 eV (under 2%), and by at most 0.05 eV but for two reaction energies (0.13 and 0.28 eV), whose searches probably found different products. The other 2 weren't compared. RPBE has no dispersion term, so can put a state that dispersion binds, as it does a large adsorbed molecule, far too high. The methods' agreement is therefore also counted without it."}], "agreement": {"margin": 0.03, "all methods but CCSD(T) on a cluster and RPBE and ωB97M-V on a cluster": {"on_each_pair's_order": {"agree": 3, "disagree": 0}}, "all methods": {"on_each_pair's_order": {"agree": 2, "disagree": 1}}, "HSE06-D3(BJ) against r²SCAN+rVV10": {"on_each_pair's_order": {"agree": 3, "disagree": 0}, "mean_difference": 0.13, "mean_absolute_difference_as_percent_of_the_mean_size": 11.4}, "rev-vdW-DF2 against r²SCAN+rVV10": {"on_each_pair's_order": {"agree": 3, "disagree": 0}, "mean_difference": 0.0, "mean_absolute_difference_as_percent_of_the_mean_size": 14.0}, "RPBE against r²SCAN+rVV10": {"on_each_pair's_order": {"agree": 2, "disagree": 1}, "mean_difference": -0.01, "mean_absolute_difference_as_percent_of_the_mean_size": 64.0}}}]}